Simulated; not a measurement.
{"formula": "ZnAl2O4", "space_group": "Fd-3m", "property": "phonon spectrum", "method": {"name": "harmonic phonons by finite displacements in r²SCAN", "program": "The DFT code for the forces and phonopy 4.13 for the interpolation, with our own scripts for the force constants and sums", "known_error": "In our tests of r²SCAN on insulators without moments, the highest optical frequency at Γ, without any longitudinal shift, was typically 1.3% from the measured one (91 crystals) and the entropy at 298 K 1.2% (62), with nine in ten within about 6 and 4%, but one soft polar mode was 30% too low."}, "notes": ["The force constants are from frozen waves at 8 distinct wavevectors, on a superlattice that is at least 22 Å across.", "The LO–TO splitting is from Born charges and ε∞ found by perturbation theory with r²SCAN.", "The optical frequencies at Γ are without the shift of the longitudinal modes.", "The sums over the modes are given whether or not the crystal survives to each temperature, and leave out anharmonicity and thermal expansion.", "An instability between the calculated wavevectors could be missed, as could a weak one to a uniform strain.", "The Debye temperature is that of a Debye spectrum with the same mean frequency, and can lie far from the usual one, which rests on the sound waves.", "The dispersion's lines are in the reciprocal axes of the conventional cell, and run from Γ up to the wave that doubles the primitive cell. At ζ = 0 the longitudinal modes have their shift for that direction.", "The remaining notes are on the crystal's structure and ground state.", "The gap in r²SCAN is typically 20 to 30% too narrow, by our tests."], "values": {"has_imaginary_modes": false, "highest_frequency_cm-1": 830, "optical_frequencies_at_gamma_cm-1": [193, 193, 193, 220, 220, 220, 257, 257, 257, 361, 361, 361, 397, 397, 422, 422, 470, 470, 470, 483, 483, 483, 507, 507, 507, 549, 549, 549, 604, 604, 657, 657, 657, 660, 660, 660, 671, 770, 781], "highest_longitudinal_frequency_at_gamma_cm-1": 830, "frequencies_at_zone_boundary_cm-1": {"L": [123, 123, 155, 155, 182, 216, 228, 228, 248, 328, 328, 342, 347, 347, 401, 401, 409, 409, 446, 450, 450, 484, 484, 494, 494, 502, 502, 567, 567, 571, 571, 578, 579, 640, 640, 642, 642, 645, 719, 766, 779, 817], "X": [155, 155, 163, 163, 196, 196, 230, 230, 319, 319, 341, 341, 360, 360, 384, 384, 405, 405, 438, 438, 450, 450, 501, 501, 505, 505, 540, 540, 550, 550, 619, 619, 619, 619, 640, 640, 661, 661, 718, 718, 774, 774]}, "dispersion_cm-1": {"(ζ, 0, 0)": {"ζ = 0": [0, 0, 0, 193, 193, 193, 220, 220, 230, 257, 257, 257, 361, 361, 361, 397, 397, 422, 422, 470, 470, 470, 483, 483, 507, 507, 507, 532, 549, 549, 604, 604, 616, 657, 657, 660, 660, 660, 671, 770, 781, 830], "ζ = 1/2": [106, 106, 154, 178, 178, 188, 233, 233, 250, 279, 285, 285, 351, 388, 388, 398, 399, 414, 455, 464, 464, 469, 469, 496, 496, 499, 524, 535, 574, 574, 585, 590, 612, 631, 631, 634, 667, 667, 708, 766, 778, 797], "ζ = 1": [155, 155, 163, 163, 196, 196, 230, 230, 319, 319, 341, 341, 360, 360, 384, 384, 405, 405, 438, 438, 450, 450, 501, 501, 505, 505, 540, 540, 550, 550, 619, 619, 619, 619, 640, 640, 661, 661, 718, 718, 774, 774]}, "(ζ, ζ, 0)": {"ζ = 0": [0, 0, 0, 193, 193, 193, 220, 220, 230, 257, 257, 257, 361, 361, 361, 397, 397, 422, 422, 470, 470, 470, 483, 483, 507, 507, 507, 532, 549, 549, 604, 604, 616, 657, 657, 660, 660, 660, 671, 770, 781, 830], "ζ = 1/2": [110, 143, 168, 170, 183, 198, 228, 264, 267, 271, 286, 337, 346, 380, 389, 409, 412, 432, 447, 448, 450, 467, 476, 495, 504, 506, 513, 543, 562, 567, 573, 601, 603, 628, 629, 642, 644, 666, 720, 767, 778, 797], "ζ = 1": [155, 155, 163, 163, 196, 196, 230, 230, 319, 319, 341, 341, 360, 360, 384, 384, 405, 405, 438, 438, 450, 450, 501, 501, 505, 505, 540, 540, 550, 550, 619, 619, 619, 619, 640, 640, 661, 661, 718, 718, 774, 774]}, "(ζ, ζ, ζ)": {"ζ = 0": [0, 0, 0, 193, 193, 193, 220, 220, 230, 257, 257, 257, 361, 361, 361, 397, 397, 422, 422, 470, 470, 470, 483, 483, 507, 507, 507, 532, 549, 549, 604, 604, 616, 657, 657, 660, 660, 660, 671, 770, 781, 830], "ζ = 1/4": [77, 77, 153, 179, 179, 193, 226, 226, 252, 261, 283, 283, 366, 366, 379, 402, 402, 433, 433, 461, 473, 479, 479, 486, 486, 508, 508, 550, 550, 557, 595, 595, 601, 634, 640, 640, 659, 659, 709, 766, 780, 824], "ζ = 1/2": [123, 123, 155, 155, 182, 216, 228, 228, 248, 328, 328, 342, 347, 347, 401, 401, 409, 409, 446, 450, 450, 484, 484, 494, 494, 502, 502, 567, 567, 571, 571, 578, 579, 640, 640, 642, 642, 645, 719, 766, 779, 817]}}, "density_of_states": {"bin_width_cm-1": 50, "percent_of_modes": [0, 1, 3, 10, 5, 6, 5, 6, 12, 10, 9, 8, 11, 4, 3, 6, 1]}, "mean_frequency_cm-1": 453, "mean_frequency_by_element_cm-1": {"Zn": 206, "Al": 432, "O": 525}, "debye_temperature_of_the_mean_frequency_K": 869, "widest_gap_cm-1": 0, "zero_point_energy_meV_per_atom": 84.2, "vibrational_free_energy_meV_per_atom": {"50 K": 84, "100 K": 84, "200 K": 79, "298 K": 69, "600 K": 5, "1000 K": -133}, "vibrational_entropy_J_per_K_mol_atoms": {"50 K": 0.3, "100 K": 1.9, "200 K": 7.2, "298 K": 12.9, "600 K": 26.9, "1000 K": 38.8}, "isochoric_heat_capacity_J_per_K_mol_atoms": {"50 K": 1.0, "100 K": 4.2, "200 K": 11.8, "298 K": 16.8, "600 K": 22.4, "1000 K": 24.0}, "isochoric_specific_heat_at_298_K_J_per_g_K": 0.642, "mean_on_site_force_constant_N_per_m": {"Zn": 204, "Al": 335, "O": 282}, "rms_displacement_along_one_axis_at_298_K_Å": {"Zn": 0.064, "Al": 0.057, "O": 0.061}, "rms_displacement_along_one_axis_at_0_K_Å": {"Zn": 0.038, "Al": 0.042, "O": 0.048}}, "measured": ["The measured highest Raman-active phonon that isn't an LO mode is 758 cm⁻¹, by Raman scattering, on a single crystal (quoted by Mohaček-Grošev et al., Journal of Alloys and Compounds, 2017).", "A measured frequency includes anharmonicity, which a harmonic one leaves out, and a mode that the measurement doesn't see can lie higher.", "Measured: heat capacity 124 J/(mol K) (spinel).", "Measured: heat capacity 119.36 J/(mol K) (298 K).", "Measured: standard entropy 87 J/(mol K) (cubic, 298 K)."], "structure": {"origin_choice": 2, "cell": {"a": 8.079}, "sites": [["Zn", "8a", 0.125, 0.125, 0.125], ["Al", "16d", 0.5, 0.5, 0.5], ["O", "32e", 0.2641, 0.2641, 0.2641]], "relaxed_in": "r²SCAN", "starting_structure": "a measured one from the Crystallography Open Database"}, "ground_state": {"method": "r²SCAN", "program": "dft", "energy_above_hull_meV_per_atom": 0, "magnetic_order": "none"}, "notes_on_the_results": {"notes": ["The zone's boundary is listed only where a wave doubles the cell. The softest mode there has 45% of its kinetic energy on Zn, 28% on O and 27% on Al, and moves the atoms mostly across the wavevector.", "The spectrum has no gap wider than 6 cm⁻¹."]}, "run_times": {"this_property": ["r²SCAN single point, 15 runs: from 4 s (14 atoms, 4×4×4 k-mesh) to 31 s (28 atoms, 32 k-points) on 4 vCPUs (Intel Xeon), summing to 5.3 min.", "r²SCAN single point, 33 runs (56 atoms, 16 k-points): 17 to 67 s each on 16 vCPUs, summing to 20 min.", "r²SCAN DFPT permittivity and Born charges with their ground state (14 atoms, 4×4×4 k-mesh, 4×4×4 k-mesh for the field's response in a reduced basis): 84 s on 4 vCPUs (Intel Xeon).", "phonopy, phonon spectrum and thermal properties from given force constants (14 atoms): 8 s on 4 vCPUs (Intel Xeon).", "phonopy, phonon density of states from given force constants (14 atoms): 4 s on 4 vCPUs (AMD EPYC).", "phonopy, phonon dispersion from given force constants (14 atoms): 5 s on 4 vCPUs (Intel Xeon).", "Together these used 5.8 vCPU-hours."]}}